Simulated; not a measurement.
{"step": "CH3C(O)CHCHCHCHCH* → CH2C(O)CHCHCHCHCH* + H*", "face": "Mo(110)", "about": "Part of a network of reactions for the thermal atomic layer deposition of Mo on itself. The slab was cut from the crystal at rev-vdW-DF2's lattice (a = 3.149 Å), and is 6.7 Å thick, with its lowest 50% of atoms held. In rev-vdW-DF2's tests of this slab with Cl, CO and an adatom, a finer k-mesh than the energies' moved an energy of adsorption by up to 0.03 eV (1.5%), a wider cell (where the site was the same) by 0.02 eV (0.8%), and more held layers by 0.02 eV (0.9%), where the percentages are of those energies' mean size. ", "method": "Plane-wave PAW DFT in our DFT code. rev-vdW-DF2 made the structures and vibrations, from starts that learned potentials proposed, and r²SCAN+rVV10, optB88-vdW and RPBE are single points on those structures. optB88-vdW is close kin to rev-vdW-DF2, so their agreement shows little, and RPBE has no dispersion, so it binds large fragments too weakly. A star marks what is adsorbed. Each fragment is alone in its cell on a clean face, where a film that grows is crowded and rough. Energies are electronic, with no zero-point energy unless they say so. The slab is Mo64, with its lowest 32 atoms held, in a cell of 1.12 nm² by 25 Å, with a dipole correction. Its k-mesh is 2×2 shifted for structures and 3×3 for energies, which are extrapolated from a Gaussian smearing of 0.2 eV. Each energy had a search for lower electronic states. rev-vdW-DF2's also tested for a magnet, and the other methods have spin only where it found one. Wavenumbers are with the slab held still, so by the reduced mass the stretch of a bond to one of its atoms is too low, by up to about half where that atom is much the lighter. Reactants and products are each at their lowest found, and apart, from runs that aren't among those timed here. Atoms count as bonded within 1.22 times the sum of their covalent radii plus 0.1 Å, and hollows of different stacking aren't told apart.", "search": "The learned potential PET-MAD began 18 scans and 40 guesses with the bonds half made, and refined the lowest, which it also tried at 24 other places. Another learned potential climbed from 32 copies of the lowest tops. DFT tried 4 of the lowest paths, and a lower one may exist. Moves between sites and conformers are taken to be faster than the step. One calculator jumped between all these structures, which is the likely cause of any warning on its trajectory's energy.", "known_errors": ["Against 15 barriers of small molecules on Ru, Rh, Ir and NiAl, derived from measurements (three are those of functionals that match molecular beams, one of them RPBE), the mean absolute error was 0.41 eV (46% of the mean size) in rev-vdW-DF2, 0.50 (55%) in r²SCAN+rVV10, 0.35 (39%) in optB88-vdW and 0.16 (18%) in RPBE. On average rev-vdW-DF2 put the 7 from the gas 0.56 eV (77%) too low, the 5 splittings on the surface 0.29 eV (31%) too low and the 3 recombinations 0.28 eV (22%) too high. In rev-vdW-DF2, 29 differences between them of over 0.2 eV (0.87 on average) were 58% off, and 86% had the right sign. So rev-vdW-DF2 missed our pass mark (0.2 eV and 25%, with differences under 50% off and 85% right in sign). RPBE met it. Trends between faces are barely tested. No measured case had a halogen, a precursor or a large ligand, or was on Mo or a silicide.", "A random 162 steps were searched again on PET-MAD alone, about three times as hard and from another seed. In rev-vdW-DF2 its top was over 0.1 eV lower (about 14% of a typical barrier) in 24, and that much higher in 11. Only 10 of the lower ones were converged saddles that lead to the products, and those were at most 0.5 eV lower.", "As a test of the program alone, VASP made r²SCAN+rVV10 single points on the same structures for 1099 steps of smaller fragments without spin. Its barriers differed from our DFT code's by a mean 0.004 eV (0.6% of their mean size), and by at most 0.03."], "outcome": "The top is a saddle that was converged on DFT's forces, with a negative curvature along its mode. DFT relaxations from its two sides gave the structures before and after it. Those could stop at 0.05 eV/Å, so either may be a shelf and no true minimum.", "top_above_the_reactants_eV": {"rev-vdW-DF2": 0.79, "r²SCAN+rVV10": 0.78, "optB88-vdW": 0.87, "RPBE": 0.96, "range": "0.18 eV, 21% of their mean size (0.09 eV without RPBE)"}, "reaction_energy_eV": {"rev-vdW-DF2": -0.58, "r²SCAN+rVV10": -0.69, "optB88-vdW": -0.59, "RPBE": -0.43, "range": "0.26 eV, 45% of their mean size (0.11 eV without RPBE)", "signs": "agree"}, "rates": {"about": "By transition-state theory, at kT/h over the highest in free energy of the top and the two sides, with no tunnelling, diffusion or count of equivalent paths. Where two fragments meet, a constant is per site, and is to be multiplied by both coverages. The adsorbate's atoms vibrate harmonically on a rigid slab, with imaginary modes and those under 50 cm⁻¹ raised to that, which understates the entropy of what is loosely bound.", "°C": [200, 300, 400], "forward": {"rev-vdW-DF2_zero_point_change_to_the_top_eV": -0.15, "rev-vdW-DF2_prefactor_over_the_top_at_300_°C_per_s": "3.8e+12", "log10_rate_constant_per_s": {"rev-vdW-DF2": [5.7, 6.9, 7.8], "r²SCAN+rVV10": [5.8, 7.0, 7.9], "optB88-vdW": [4.9, 6.3, 7.3], "RPBE": [3.9, 5.5, 6.6], "range": [1.9, 1.5, 1.3], "range_without_RPBE": [0.9, 0.7, 0.6]}}, "backward": {"rev-vdW-DF2_zero_point_change_to_the_top_eV": -0.06, "rev-vdW-DF2_prefactor_over_the_top_at_300_°C_per_s": "8.1e+12", "log10_rate_constant_per_s": {"rev-vdW-DF2": [-1.1, 1.4, 3.1], "r²SCAN+rVV10": [-2.1, 0.6, 2.4], "optB88-vdW": [-1.9, 0.7, 2.6], "RPBE": [-1.2, 1.3, 3.0], "range": [1.0, 0.8, 0.7], "range_without_RPBE": [1.0, 0.8, 0.7]}}}, "in_rev-vdW-DF2": {"apart": {"CH3C(O)CHCHCHCHCH*": "C to 3 Mo (×2); C to 1 Mo (×3); H to 1 Mo (×2); C to 2 Mo; O to 2 Mo", "CH2C(O)CHCHCHCHCH*": "C to 3 Mo; H to 1 Mo; C to 1 Mo (×3); C to 2 Mo (×3); O to 2 Mo", "H*": "H to 3 Mo"}, "along_the_path": {"before": {"eV_against_the_top_on_the_structures_mesh": -0.8, "parting_C12–H13_Å": 1.1, "bonded": "C to 3 Mo (×2); C to 1 Mo (×3); H to 1 Mo (×2); C to 2 Mo; O to 2 Mo"}, "top": {"eV_against_the_top_on_the_structures_mesh": 0.0, "parting_C12–H13_Å": 1.46, "bonded": "C to 3 Mo (×2); C to 1 Mo (×4); H to 1 Mo (×3); C to 2 Mo; O to 2 Mo"}, "after": {"eV_against_the_top_on_the_structures_mesh": -0.47, "parting_C12–H13_Å": 2.31, "bonded": "C to 3 Mo (×2); C to 1 Mo (×4); H to 1 Mo (×2); C to 2 Mo; H to 3 Mo; O to 2 Mo"}}, "at_the_top": {"bonds_to_the_slab_Å": {"C1–Mo(s)": [2.16, 2.3, 2.34], "C3–Mo(s)": [2.22], "C5–Mo(s)": [2.38, 2.44, 2.66], "H6–Mo(s)": [2.02], "C7–Mo(s)": [2.25], "C9–Mo(s)": [2.39, 2.43], "H10–Mo(s)": [2.15], "C11–Mo(s)": [2.22], "C12–Mo(s)": [2.46], "H13–Mo(s)": [1.92], "O16–Mo(s)": [2.14, 2.32]}, "own_bonds_Å": {"C1–C3": 1.45, "C3–C5": 1.45, "C5–H6": 1.16, "C5–C7": 1.47, "C7–C9": 1.45, "C9–C11": 1.46, "C11–C12": 1.45, "C11–O16": 1.36}, "bader_charge_e": -2.22, "bader_charges_e": {"C1": -0.62, "C3": -0.15, "C5": -0.28, "C7": -0.17, "C9": -0.26, "C11": 0.43, "C12": -0.1, "O16": -1.11}, "work_function_eV": {"clean": 4.84, "with_it": 4.09}, "d_band_centre_of_the_bonded_atoms_when_clean_eV": -0.21, "largest_move_of_a_slab_atom_Å": 0.2, "wavenumbers_cm-1": "940i 139 143 184 258 291 298 313 331 377 399 416 429 484 498 520 537 573 597 679 701 764 828 912 938 968 982 1008 1058 1074 1089 1138 1138 1158 1242 1244 1290 1338 1369 1394 1417 2322 2592 2636 3010 3020 3038 3096", "structure_Å": "C1 0.00 0.00 1.60; H2 -0.91 0.49 2.07; C3 1.20 0.50 2.23; H4 1.16 1.32 2.96; C5 2.47 -0.10 1.89; H6 2.45 -1.26 1.98; C7 3.76 0.49 2.27; H8 3.78 1.31 2.99; C9 4.97 -0.26 1.96; H10 4.92 -1.38 2.09; C11 6.30 0.29 2.17; C12 6.61 1.64 2.57; H13 7.08 2.49 1.48; H14 5.78 2.26 2.93; H15 7.54 1.76 3.13; O16 7.40 -0.46 1.87; Mo(s) 1.41 0.99 0.07; Mo(s) -1.30 1.10 -0.01; Mo(s) -0.36 -1.53 0.11; Mo(s) 2.39 -1.62 -0.01; Mo(s) 4.11 0.96 0.09; Mo(s) 5.10 -1.63 -0.04; Mo(s) 6.93 1.07 0.19; Mo(s) 7.87 -1.61 0.12"}}, "run_times": ["a search for a fragment's poses with the learned potential PET-MAD (80 atoms): 446 s on 16 vCPUs (AMD EPYC).", "a search for a step's saddles with the learned potential PET-MAD (80 atoms): 465 s on 16 vCPUs (AMD EPYC).", "rev-vdW-DF2 search for a saddle and its ends in our DFT code, with the learned potential PET-MAD choosing the steps, 2 runs (80 atoms): 403 to 822 s each on 16 vCPUs (AMD EPYC).", "rev-vdW-DF2 relaxation of a slab in our DFT code (64 atoms): 29 s on 16 vCPUs (AMD EPYC).", "rev-vdW-DF2 single point on a slab in our DFT code, with a search for lower electronic states, 3 runs (64 to 80 atoms): 20 to 671 s each on 16 vCPUs (AMD EPYC, Intel Xeon).", "r²SCAN+rVV10 single point on a slab in our DFT code, with a search for lower electronic states, 2 runs (64 to 80 atoms): 166 to 266 s each on 16 vCPUs (AMD EPYC, Intel Xeon).", "optB88-vdW single point on a slab in our DFT code, with a search for lower electronic states, 2 runs (64 to 80 atoms): 41 to 98 s each on 16 vCPUs (AMD EPYC, Intel Xeon).", "RPBE single point on a slab in our DFT code, with a search for lower electronic states, 2 runs (64 to 80 atoms): 45 to 51 s each on 16 vCPUs (AMD EPYC).", "searches for saddles and their ends with a learned potential, and not DFT (80 atoms): 5 s on one shared H100.", "rev-vdW-DF2 force constants of an adsorbate by finite differences in our DFT code, 3 runs (80 atoms): 654 to 1,631 s each on 16 vCPUs (Intel Xeon)."]}